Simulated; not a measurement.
{"formula": "PdBi2", "space_group": "C2/m", "property": "electron–phonon coupling and superconductivity", "method": {"name": "Harmonic phonons and their coupling to the electrons by linear response in PBEsol, with spin–orbit coupling, and then the isotropic Eliashberg equations, with an assumed μ* of 0.13, the conventional value (arXiv:cond-mat/9604124), which we take at the phonons' root mean square energy", "program": "dft", "known_error": "In our tests on 11 heavy superconductors it gave 0.4 to 3.4 times the measured transition temperatures, and typically 0.8 times."}, "notes": ["The mesh of phonons stands for a supercell 11 Å wide. The electrons' smearing of 0.4 eV, with which the phonons were calculated, can hide a weak charge-density wave. For the sums over the Fermi surface, the phonons and their coupling were interpolated onto a much denser mesh.", "Our own script gets the gap at 0 K, which is Δ and not 2Δ, from the isotropic transition by Mitrović's fit, the coherence length from that gap, and the penetration depth from λ and the plasma energy, as means over directions for a crystal without defects.", "It's in PBEsol since we don't run r²SCAN's linear response with spin–orbit coupling.", "The remaining notes are on the crystal's structure and ground state.", "A real form can lie above another if it is made at high pressure or temperature. DFT can also misrank two forms, as r²SCAN puts rutile above anatase, and hcp Co above bcc."], "caution": "Some of these results are doubtful; see the notes after them.", "values": {"electron_phonon_coupling_lambda": 0.51, "lambda_by_the_element_that_moves": {"Pd": 0.11, "Bi": 0.4}, "three_lowest_branches_share_of_lambda_percent": 31, "most_strongly_coupled_share_of_the_zone_that_gives_half_of_lambda_percent": 46, "superconducting_temperature_K": 0.61, "superconducting_temperature_at_other_mu_star_K": {"0.10": 1.0, "0.16": 0.32}, "superconducting_temperature_anisotropic_K": 0.62, "superconducting_temperature_by_mcmillans_formula_K": 0.69, "superconducting_temperature_by_allen_and_dynes_formula_K": 0.71, "superconducting_gap_meV": 0.093, "london_penetration_depth_nm": 65, "coherence_length_nm": 900, "sommerfeld_coefficient_with_phonon_enhancement_mJ_per_K2_per_mol_of_formula_units": 3.8, "states_of_both_spins_at_fermi_level_per_eV_per_atom": 0.36, "plasma_energy_eV": 3.7, "root_mean_square_fermi_speed_1e6_m_per_s": 0.61, "coupling_weighted_logarithmic_mean_phonon_energy_meV": 7.4, "coupling_weighted_root_mean_square_phonon_energy_meV": 8.9, "lambda_times_mean_square_phonon_energy_meV2": 40, "phonon_energy_below_which_half_of_lambda_lies_meV": 7.6, "highest_phonon_energy_meV": 21}, "measured": ["The measured electron–phonon coupling is 0.54, by McMillan's formula from the critical temperature, on a single crystal (Das et al., arXiv:2202.10859, 2022).", "The measured superconducting critical temperature is 1.7 K (quoted by Das et al., arXiv:2202.10859, 2022).", "The measured Sommerfeld coefficient is 3.6 mJ/K² per mole of formula units, from the heat capacity, on a single crystal (Das et al., arXiv:2202.10859, 2022).", "The coupling isn't measured directly. It is fitted to a tunnelling spectrum, or worked out from the critical temperature with an assumed Coulomb repulsion.", "A measured coefficient includes the enhancement of the electrons' mass by phonons and by spin fluctuations.", "Measured: Sommerfeld coefficient 1.2 mJ/(K² mol of atoms) (from the heat capacity, on a single crystal).", "Measured: electron–phonon coupling constant 0.54 (alpha, monoclinic centrosymmetric, single crystal, by McMillan's formula, heat capacity with McMillan analysis).", "Measured: superconducting temperature 1.7 K (α)."], "structure": {"cell": {"a": 12.878, "b": 4.298, "c": 5.719, "beta": 103.34}, "sites": [["Pd", "4i", 0.2221, 0, 0.33], ["Bi", "4i", 0.1607, 0, 0.8148], ["Bi", "4i", 0.4269, 0, 0.7054]], "relaxed_in": "r²SCAN", "starting_structure": "a measured one from the Crystallography Open Database"}, "ground_state": {"method": "r²SCAN", "program": "dft", "energy_above_hull_meV_per_atom": 18, "magnetic_order": "none"}, "notes_on_the_results": {"notes": ["The values aren't for the structure given, but for the one to which it relaxes again in PBEsol without spin–orbit coupling, where its volume is 3.4% smaller.", "The anisotropic transition temperature is from equations that let the gap vary over the Fermi surface, and follow the density of states away from the Fermi level. At a quarter of that temperature, the middle 90% of the states at the Fermi level have gaps of 0.077 to 0.110 meV, a spread of 35% of their mean. With a transition under 1 K, that spread is unsure, and isn't among the values.", "With an eighth of the points on the mesh for the Fermi surface, λ comes out within 1%, and the transition within 0.1 K. The full mesh's density of states is within 3% of the converged one. The phonons' own mesh wasn't refined. The phonons were calculated directly at none of the wavevectors that would double the primitive cell, so an instability there could be missed.", "The remaining notes are on the crystal's structure and ground state.", "The crystal lies 18 meV per atom above another structure of this formula, one from Alexandria in space group Fm-3m."]}, "run_times": {"this_property": ["PBEsol single point, 2 runs (6 atoms): 5 s (72 k-points) and 11 s (588 k-points) on 4 vCPUs (AMD EPYC).", "PBEsol relaxation (6 atoms, 270 k-points, 6 steps): 22 s on 4 vCPUs (Intel Xeon).", "PBEsol+SOC DFPT electron–phonon coupling with its ground state, Boltzmann resistivity and Eliashberg equations (6 atoms, 243 k-points, 9-point q-mesh, 4,608-point fine k- and q-mesh): 90 min on 60 vCPUs (AMD EPYC).", "Together these used 90 vCPU-hours."]}}